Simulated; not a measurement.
{"formula": "H3PO4", "space_group": "P2_1/c", "property": "relaxed structure and ground state", "method": {"name": "r²SCAN", "program": "ABINIT 10.8.3", "in_general": "The crystal is relaxed with density functional theory in ABINIT, a plane-wave PAW code, using r²SCAN, a meta-GGA functional, with spin. DFT starts from a learned potential's guess (PET-MAD or PET-OMat) where that lies near the starting structure, and from the starting structure too where the guess goes far. A few collinear magnetic orders are tried wherever a moment survives, and the relaxation keeps the starting symmetry unless such an order lowers it. All this is at 0 K, for perfectly ordered crystals, without zero-point energy, spin–orbit coupling, a Hubbard U or long-range dispersion forces. ABINIT's PAW files are the JTH set, which was made with PBE.", "caveats": ["With this program's PAW files, the formation energies of some oxides, nitrides and fluorides lay 0.04 to 0.07 eV per atom from another program's in tests."]}, "values": {"volume_Å3_per_atom": 9.98, "density_g_per_cm3": 2.04, "formation_energy_eV_per_atom": -1.586, "band_gap_eV": 6.68, "least_direct_gap_eV": 6.68, "magnetic_order": "none"}, "structure": {"cell": {"a": 5.767, "b": 4.781, "c": 11.638, "beta": 95.78}, "sites": [["H", "4e", 0.0196, 0.1345, 0.3224], ["H", "4e", 0.2244, 0.0685, 0.9506], ["H", "4e", 0.3662, 0.0113, 0.6709], ["P", "4e", 0.2914, 0.688, 0.8592], ["O", "4e", 0.1749, 0.1036, 0.3711], ["O", "4e", 0.2173, 0.6791, 0.244], ["O", "4e", 0.2244, 0.6346, 0.4632], ["O", "4e", 0.442, 0.1442, 0.6185]], "relaxed_in": "r²SCAN", "starting_structure": "a calculated one from the Materials Project", "before_relaxation": {"space_group": "P2_1/c", "cell": {"a": 5.748, "b": 4.732, "c": 11.495, "beta": 95.8}, "sites": [["H", "4e", 0.0158, 0.1349, 0.3232], ["H", "4e", 0.2243, 0.0757, 0.9522], ["H", "4e", 0.3652, 0.0075, 0.6711], ["P", "4e", 0.2914, 0.6886, 0.8609], ["O", "4e", 0.1715, 0.1027, 0.3732], ["O", "4e", 0.2171, 0.6781, 0.2443], ["O", "4e", 0.2274, 0.6299, 0.4655], ["O", "4e", 0.4427, 0.1413, 0.618]]}}, "notes_on_the_results": {"notes": ["Relaxed H₃PO₄: space group P2_1/c, 32 atoms in the primitive cell, 9.98 Å³ per atom, 2.04 g/cm³", "Neighbours: H1 and H3 have 1 O at 1.01 to 1.02 Å, and face 1 O at 1.52 to 1.56 Å (O–H···O 172 to 177°). H2 has 1 O at 0.98 Å, and faces 1 O at 1.83 Å (O–H···O 157°). P has 4 O (1 at 1.51, 1 at 1.55 and 2 at 1.56 Å). O1, O3 and O4 have 1 H at 0.98 to 1.02 Å and 1 P at 1.55 to 1.56 Å. O2 has 1 P at 1.51 Å.", "The strongest bonds, judged by their lengths, form separate H₃PO₄ groups, and the shortest contact between those is H–O at 1.52 Å. Between atoms other than H it is O–O at 2.54 Å.", "Formation energy: −1.586 eV per atom, from H₂ molecules, black P (space group Cmce; measured enthalpies usually start from red P or else from white P, which lies higher) and O₂ molecules.", "Magnetism: no moments survive from a start with parallel spins.", "Band gap (r²SCAN): 6.68 eV, direct, at Γ."]}, "run_times": {"this_calculation": ["The learned potential PET-MAD, first guess at the structure, which DFT may not use (32 atoms): 15 s on 4 vCPUs (Intel Xeon).", "ABINIT, r²SCAN single point (32 atoms, 18 k-points, spin-polarised, light settings): 6.8 min on 16 vCPUs (Intel Xeon).", "The learned potential PET-OMat, finite-difference Hessian to precondition DFT's relaxation, 2 runs (32 atoms): 11 s each on 4 vCPUs (Intel Xeon).", "ABINIT, r²SCAN relaxation, 2 runs (32 atoms): 19 min (18 k-points, 6 steps) and 20 min (64 k-points, 3 steps) on 16 vCPUs (Intel Xeon).", "ABINIT, r²SCAN single point with band energies (32 atoms, 32 k-points, bands at 93 k-points): 8.7 min on 16 vCPUs (AMD EPYC).", "Together these used 15 vCPU-hours."]}}